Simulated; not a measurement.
{"series": "Single H atoms in oxygen vacancies in amorphous In–Sn oxide (In:Sn = 5:1)", "what_changes": "the site, named by the metals about the O that was taken out", "about": "These values are gathered from the members' own records, and the series may have further members that aren't given here. A pair of members is compared in the methods that have both. The methods disagree on it if two put it in opposite orders, each by more than any stated margin, and it's otherwise too close to tell if one is within that margin. Signs are counted likewise. A percentage is null where the mean size is within the margin. Agreement between methods doesn't show that they're right.", "quantities": [{"quantity": "the level (+1/−1) from the conduction edge, in eV", "methods_and_checks": ["Plane-wave PAW DFT, in periodic amorphous cells of 52 to 72 metal atoms that a learned potential quenched and r²SCAN relaxed. r²SCAN found the structures, and the hybrids are single points there. DD-PBE0 has 1/ε∞ of exact exchange, and HISS is a double range-separated hybrid. \"HSE06, relaxed\" is no single point, but has each structure converged again in HSE06. At each charge DFT relaxed starting structures about the site, and for a full shell that stayed there a learned potential proposed more. The lowest form at the site was taken, which needn't be the lowest in the cell. Where hops were searched, it then settled, step by step, into any lower minimum that it reaches with its electrons kept, either over less than 0.2 eV or, if that minimum is no hop away, by a way no higher than its lowest hop. Values are for the settled form unless they say otherwise. Only forms with the H on metal were searched, and a hydroxyl beside trapped electrons may lie lower, as one did by 1.1 eV in r²SCAN in a cell of amorphous SnO₂. Further electrons count as the defect's if a metal within 4.2 Å of the H has a good share of them, so their trap may be a new bond beside it. Some starts at −1 moved metals, an O or the H by 1 to 3 Å to make room for one, and how fast such a form arises is unknown. The learned potential followed up only the first round of those starts, and only where that gave a new or lower form. A formation energy has the Fermi level at the conduction edge, counts O from ½O₂ and H from ½H₂ at rest, and has Kumagai and Oba's correction for a charge's images. A level (q/q′) is the Fermi level at which those charges tie. Levels are counted from the same method's conduction edge in the perfect cell, with its atoms at rest, so a negative one is in the gap and a positive one in the band. A site that has no such form, as one that traps nothing, has no value. A random sample of defects was repeated, across some tens of amorphous oxides of In or Sn with various other cations. From each method's conduction edge, 136 levels lay on average 0.53 eV higher in r²SCAN than in the RPA with G₀W₀'s edge, and 0.38 higher in HSE06 (20 and 14% of G₀W₀'s gap). DD-PBE0's and HISS's differed from the RPA's by 2 and 4% of it (root mean squares), though their gaps are 19 and 23% wider. None of those was a one-electron level, or that of a hydroxyl's own search. Shallow forms may ionise in a larger cell. Nothing that this method gives for defects in this film has been checked against measurements. Against six measured amorphous oxides with Sn or Mg, HSE06's gaps were on average 31% too narrow, and HISS's and DD-PBE0's 12 and 15% off (root mean squares). What follows is of the same method in oxides of In, Ga and Zn alone. We found no measured thermodynamic level or formation energy of this defect in an amorphous film, so those and their trends with composition are unchecked. In crystalline ZnO, r²SCAN makes H on an O site a shallow donor, as is observed. Five of hydrogen's harmonic wavenumbers in crystalline ZnO and In₂O₃ were 5.3% from measured ones in r²SCAN (root mean square, with the stretches' anharmonicity taken out), which just misses our bar of 5%. This defect's two were 8% low and 5% high. HSE06's gap of amorphous InGaZnO₄ is 21% under measured ones, and DD-PBE0's and HISS's are 8 to 9% over."], "members": [{"member": "cell 1, site 142 (In4)", "note": "Its trapped form is shallow in r²SCAN.", "r²SCAN": 1.71, "HSE06": 1.45, "DD-PBE0": 1.18, "HISS": 1.02, "HSE06, relaxed": 1.41}, {"member": "cell 1, site 144 (In3Sn)", "note": "Its trapped form is shallow in r²SCAN.", "r²SCAN": 1.83, "HSE06": 1.61, "DD-PBE0": 1.34, "HISS": 1.23, "HSE06, relaxed": 1.56}, {"member": "cell 2, site 140 (In3)", "note": "It traps nothing in r²SCAN."}, {"member": "cell 2, site 76 (In2Sn2)", "note": "Its trapped form is shallow in r²SCAN.", "r²SCAN": 1.16, "HSE06": 1.06, "DD-PBE0": 0.79, "HISS": 0.76, "HSE06, relaxed": 0.99}, {"member": "cell 3, site 115 (In4)", "note": "Its trapped form is shallow in r²SCAN.", "r²SCAN": 1.47, "HSE06": 1.38, "DD-PBE0": 1.11, "HISS": 1.15, "HSE06, relaxed": 1.33}, {"member": "cell 3, site 132 (In4)", "r²SCAN": 0.95, "HSE06": 0.87, "DD-PBE0": 0.58, "HISS": 0.6, "HSE06, relaxed": 0.81}, {"member": "cell 4, site 110 (In3Sn)", "note": "Its trapped form is shallow in r²SCAN.", "r²SCAN": 1.03, "HSE06": 0.74, "DD-PBE0": 0.48, "HISS": 0.23, "HSE06, relaxed": 0.7}, {"member": "cell 4, site 73 (In4)", "note": "Its trapped form is shallow in r²SCAN.", "r²SCAN": 1.96, "HSE06": 1.89, "DD-PBE0": 1.61, "HISS": 1.65, "HSE06, relaxed": 1.81}, {"member": "cell 5, site 128 (In2Sn)", "note": "Its trapped form is shallow in r²SCAN.", "r²SCAN": 1.39, "HSE06": 1.23, "DD-PBE0": 0.95, "HISS": 0.91, "HSE06, relaxed": 1.19}, {"member": "cell 5, site 86 (In2Sn)", "note": "Its trapped form is shallow in r²SCAN.", "r²SCAN": 1.18, "HSE06": 1.16, "DD-PBE0": 0.87, "HISS": 0.97, "HSE06, relaxed": 1.12}, {"member": "cell 6, site 109 (In3)", "note": "Its trapped form is shallow in r²SCAN.", "r²SCAN": 1.54, "HSE06": 1.48, "DD-PBE0": 1.2, "HISS": 1.29, "HSE06, relaxed": 1.43}, {"member": "cell 6, site 113 (In4)", "note": "Its trapped form is shallow in r²SCAN.", "r²SCAN": 1.23, "HSE06": 1.06, "DD-PBE0": 0.79, "HISS": 0.69, "HSE06, relaxed": 1.02}], "agreement": {"margin": 0.05, "all methods": {"on_each_member's_sign": {"agree": 11, "disagree": 0}, "on_each_pair's_order": {"agree": 46, "disagree": 6, "too_close_to_tell": 3}}, "HSE06 against r²SCAN": {"on_each_member's_sign": {"agree": 11, "disagree": 0}, "on_each_pair's_order": {"agree": 50, "disagree": 1, "too_close_to_tell": 4}, "mean_difference": -0.138, "mean_absolute_difference_as_percent_of_the_mean_size": 9.8, "mean_absolute_difference_in_changes_between_members_as_percent_of_their_mean_size": 26.2}, "DD-PBE0 against r²SCAN": {"on_each_member's_sign": {"agree": 11, "disagree": 0}, "on_each_pair's_order": {"agree": 50, "disagree": 1, "too_close_to_tell": 4}, "mean_difference": -0.414, "mean_absolute_difference_as_percent_of_the_mean_size": 29.4, "mean_absolute_difference_in_changes_between_members_as_percent_of_their_mean_size": 24.0}, "HISS against r²SCAN": {"on_each_member's_sign": {"agree": 11, "disagree": 0}, "on_each_pair's_order": {"agree": 46, "disagree": 6, "too_close_to_tell": 3}, "mean_absolute_difference_as_percent_of_the_mean_size": 32.0, "mean_absolute_difference_in_changes_between_members_as_percent_of_their_mean_size": 56.6}, "HSE06, relaxed against r²SCAN": {"on_each_member's_sign": {"agree": 11, "disagree": 0}, "on_each_pair's_order": {"agree": 50, "disagree": 1, "too_close_to_tell": 4}, "mean_difference": -0.189, "mean_absolute_difference_as_percent_of_the_mean_size": 13.5, "mean_absolute_difference_in_changes_between_members_as_percent_of_their_mean_size": 24.8}}}, {"quantity": "the level (+1/−1) from the conduction edge once each charge has made the most downhill of its lowest few hops, if any, in eV", "methods_and_checks": ["Plane-wave PAW DFT, in periodic amorphous cells of 52 to 72 metal atoms that a learned potential quenched and r²SCAN relaxed. r²SCAN found the structures, and the hybrids are single points there. DD-PBE0 has 1/ε∞ of exact exchange, and HISS is a double range-separated hybrid. \"HSE06, relaxed\" is no single point, but has each structure converged again in HSE06. At each charge DFT relaxed starting structures about the site, and for a full shell that stayed there a learned potential proposed more. The lowest form at the site was taken, which needn't be the lowest in the cell. Where hops were searched, it then settled, step by step, into any lower minimum that it reaches with its electrons kept, either over less than 0.2 eV or, if that minimum is no hop away, by a way no higher than its lowest hop. Values are for the settled form unless they say otherwise. Only forms with the H on metal were searched, and a hydroxyl beside trapped electrons may lie lower, as one did by 1.1 eV in r²SCAN in a cell of amorphous SnO₂. Further electrons count as the defect's if a metal within 4.2 Å of the H has a good share of them, so their trap may be a new bond beside it. Some starts at −1 moved metals, an O or the H by 1 to 3 Å to make room for one, and how fast such a form arises is unknown. The learned potential followed up only the first round of those starts, and only where that gave a new or lower form. A formation energy has the Fermi level at the conduction edge, counts O from ½O₂ and H from ½H₂ at rest, and has Kumagai and Oba's correction for a charge's images. A level (q/q′) is the Fermi level at which those charges tie. Levels are counted from the same method's conduction edge in the perfect cell, with its atoms at rest, so a negative one is in the gap and a positive one in the band. A site that has no such form, as one that traps nothing, has no value. A random sample of defects was repeated, across some tens of amorphous oxides of In or Sn with various other cations. From each method's conduction edge, 136 levels lay on average 0.53 eV higher in r²SCAN than in the RPA with G₀W₀'s edge, and 0.38 higher in HSE06 (20 and 14% of G₀W₀'s gap). DD-PBE0's and HISS's differed from the RPA's by 2 and 4% of it (root mean squares), though their gaps are 19 and 23% wider. None of those was a one-electron level, or that of a hydroxyl's own search. Shallow forms may ionise in a larger cell. Nothing that this method gives for defects in this film has been checked against measurements. Against six measured amorphous oxides with Sn or Mg, HSE06's gaps were on average 31% too narrow, and HISS's and DD-PBE0's 12 and 15% off (root mean squares). What follows is of the same method in oxides of In, Ga and Zn alone. We found no measured thermodynamic level or formation energy of this defect in an amorphous film, so those and their trends with composition are unchecked. In crystalline ZnO, r²SCAN makes H on an O site a shallow donor, as is observed. Five of hydrogen's harmonic wavenumbers in crystalline ZnO and In₂O₃ were 5.3% from measured ones in r²SCAN (root mean square, with the stretches' anharmonicity taken out), which just misses our bar of 5%. This defect's two were 8% low and 5% high. HSE06's gap of amorphous InGaZnO₄ is 21% under measured ones, and DD-PBE0's and HISS's are 8 to 9% over."], "members": [{"member": "cell 1, site 142 (In4)", "note": "Its trapped form is shallow in r²SCAN.", "r²SCAN": 1.71, "HSE06": 1.45, "DD-PBE0": 1.18, "HISS": 1.02, "HSE06, relaxed": 1.41}, {"member": "cell 1, site 144 (In3Sn)", "note": "Its trapped form is shallow in r²SCAN.", "r²SCAN": 2.1, "HSE06": 1.87, "DD-PBE0": 1.59, "HISS": 1.31, "HSE06, relaxed": 1.82}, {"member": "cell 2, site 76 (In2Sn2)", "note": "Its trapped form is shallow in r²SCAN.", "r²SCAN": 1.39, "HSE06": 1.34, "DD-PBE0": 1.07, "HISS": 0.98, "HSE06, relaxed": 1.27}, {"member": "cell 3, site 115 (In4)", "note": "Its trapped form is shallow in r²SCAN.", "r²SCAN": 1.47, "HSE06": 1.38, "DD-PBE0": 1.11, "HISS": 1.15, "HSE06, relaxed": 1.33}, {"member": "cell 3, site 132 (In4)", "r²SCAN": 0.95, "HSE06": 0.87, "DD-PBE0": 0.58, "HISS": 0.6, "HSE06, relaxed": 0.81}, {"member": "cell 4, site 110 (In3Sn)", "note": "Its trapped form is shallow in r²SCAN.", "r²SCAN": 1.03, "HSE06": 0.74, "DD-PBE0": 0.48, "HISS": 0.23, "HSE06, relaxed": 0.7}, {"member": "cell 4, site 73 (In4)", "note": "Its trapped form is shallow in r²SCAN.", "r²SCAN": 1.96, "HSE06": 1.89, "DD-PBE0": 1.61, "HISS": 1.65, "HSE06, relaxed": 1.81}, {"member": "cell 5, site 128 (In2Sn)", "note": "Its trapped form is shallow in r²SCAN.", "r²SCAN": 1.5, "HSE06": 1.4, "DD-PBE0": 1.12, "HISS": 1.0, "HSE06, relaxed": 1.36}, {"member": "cell 5, site 86 (In2Sn)", "note": "Its trapped form is shallow in r²SCAN.", "r²SCAN": 1.5, "HSE06": 1.53, "DD-PBE0": 1.25, "HISS": 1.29, "HSE06, relaxed": 1.5}, {"member": "cell 6, site 109 (In3)", "note": "Its trapped form is shallow in r²SCAN.", "r²SCAN": 1.9, "HSE06": 1.88, "DD-PBE0": 1.6, "HISS": 1.61, "HSE06, relaxed": 1.83}, {"member": "cell 6, site 113 (In4)", "note": "Its trapped form is shallow in r²SCAN.", "r²SCAN": 1.56, "HSE06": 1.43, "DD-PBE0": 1.15, "HISS": 0.98, "HSE06, relaxed": 1.39}], "agreement": {"margin": 0.05, "all methods": {"on_each_member's_sign": {"agree": 11, "disagree": 0}, "on_each_pair's_order": {"agree": 36, "disagree": 7, "too_close_to_tell": 12}}, "HSE06 against r²SCAN": {"on_each_member's_sign": {"agree": 11, "disagree": 0}, "on_each_pair's_order": {"agree": 41, "disagree": 3, "too_close_to_tell": 11}, "mean_difference": -0.117, "mean_absolute_difference_as_percent_of_the_mean_size": 7.9, "mean_absolute_difference_in_changes_between_members_as_percent_of_their_mean_size": 28.1}, "DD-PBE0 against r²SCAN": {"on_each_member's_sign": {"agree": 11, "disagree": 0}, "on_each_pair's_order": {"agree": 41, "disagree": 3, "too_close_to_tell": 11}, "mean_difference": -0.394, "mean_absolute_difference_as_percent_of_the_mean_size": 25.4, "mean_absolute_difference_in_changes_between_members_as_percent_of_their_mean_size": 27.1}, "HISS against r²SCAN": {"on_each_member's_sign": {"agree": 11, "disagree": 0}, "on_each_pair's_order": {"agree": 37, "disagree": 7, "too_close_to_tell": 11}, "mean_difference": -0.477, "mean_absolute_difference_as_percent_of_the_mean_size": 30.8, "mean_absolute_difference_in_changes_between_members_as_percent_of_their_mean_size": 58.6}, "HSE06, relaxed against r²SCAN": {"on_each_member's_sign": {"agree": 11, "disagree": 0}, "on_each_pair's_order": {"agree": 43, "disagree": 3, "too_close_to_tell": 9}, "mean_difference": -0.167, "mean_absolute_difference_as_percent_of_the_mean_size": 10.8, "mean_absolute_difference_in_changes_between_members_as_percent_of_their_mean_size": 27.0}}}, {"quantity": "the formation energy at charge +1, in eV", "methods_and_checks": ["Plane-wave PAW DFT, in periodic amorphous cells of 52 to 72 metal atoms that a learned potential quenched and r²SCAN relaxed. r²SCAN found the structures, and the hybrids are single points there. DD-PBE0 has 1/ε∞ of exact exchange, and HISS is a double range-separated hybrid. \"HSE06, relaxed\" is no single point, but has each structure converged again in HSE06. At each charge DFT relaxed starting structures about the site, and for a full shell that stayed there a learned potential proposed more. The lowest form at the site was taken, which needn't be the lowest in the cell. Where hops were searched, it then settled, step by step, into any lower minimum that it reaches with its electrons kept, either over less than 0.2 eV or, if that minimum is no hop away, by a way no higher than its lowest hop. Values are for the settled form unless they say otherwise. Only forms with the H on metal were searched, and a hydroxyl beside trapped electrons may lie lower, as one did by 1.1 eV in r²SCAN in a cell of amorphous SnO₂. Further electrons count as the defect's if a metal within 4.2 Å of the H has a good share of them, so their trap may be a new bond beside it. Some starts at −1 moved metals, an O or the H by 1 to 3 Å to make room for one, and how fast such a form arises is unknown. The learned potential followed up only the first round of those starts, and only where that gave a new or lower form. A formation energy has the Fermi level at the conduction edge, counts O from ½O₂ and H from ½H₂ at rest, and has Kumagai and Oba's correction for a charge's images. A level (q/q′) is the Fermi level at which those charges tie. Levels are counted from the same method's conduction edge in the perfect cell, with its atoms at rest, so a negative one is in the gap and a positive one in the band. A site that has no such form, as one that traps nothing, has no value. A random sample of defects was repeated, across some tens of amorphous oxides of In or Sn with various other cations. From each method's conduction edge, 136 levels lay on average 0.53 eV higher in r²SCAN than in the RPA with G₀W₀'s edge, and 0.38 higher in HSE06 (20 and 14% of G₀W₀'s gap). DD-PBE0's and HISS's differed from the RPA's by 2 and 4% of it (root mean squares), though their gaps are 19 and 23% wider. None of those was a one-electron level, or that of a hydroxyl's own search. Shallow forms may ionise in a larger cell. Nothing that this method gives for defects in this film has been checked against measurements. Against six measured amorphous oxides with Sn or Mg, HSE06's gaps were on average 31% too narrow, and HISS's and DD-PBE0's 12 and 15% off (root mean squares). What follows is of the same method in oxides of In, Ga and Zn alone. We found no measured thermodynamic level or formation energy of this defect in an amorphous film, so those and their trends with composition are unchecked. In crystalline ZnO, r²SCAN makes H on an O site a shallow donor, as is observed. Five of hydrogen's harmonic wavenumbers in crystalline ZnO and In₂O₃ were 5.3% from measured ones in r²SCAN (root mean square, with the stretches' anharmonicity taken out), which just misses our bar of 5%. This defect's two were 8% low and 5% high. HSE06's gap of amorphous InGaZnO₄ is 21% under measured ones, and DD-PBE0's and HISS's are 8 to 9% over."], "members": [{"member": "cell 1, site 142 (In4)", "r²SCAN": 2.87, "HSE06": 2.8, "DD-PBE0": 3.07, "HISS": 3.51, "HSE06, relaxed": 2.82}, {"member": "cell 1, site 144 (In3Sn)", "r²SCAN": 2.64, "HSE06": 2.59, "DD-PBE0": 2.87, "HISS": 3.33, "HSE06, relaxed": 2.62}, {"member": "cell 2, site 140 (In3)", "r²SCAN": 1.48, "HSE06": 1.32, "DD-PBE0": 1.6, "HISS": 1.87, "HSE06, relaxed": 1.37}, {"member": "cell 2, site 76 (In2Sn2)", "r²SCAN": 3.25, "HSE06": 3.07, "DD-PBE0": 3.35, "HISS": 3.65, "HSE06, relaxed": 3.12}, {"member": "cell 3, site 115 (In4)", "r²SCAN": 2.56, "HSE06": 2.48, "DD-PBE0": 2.76, "HISS": 3.14, "HSE06, relaxed": 2.53}, {"member": "cell 3, site 132 (In4)", "r²SCAN": 2.71, "HSE06": 2.61, "DD-PBE0": 2.89, "HISS": 3.2, "HSE06, relaxed": 2.64}, {"member": "cell 4, site 110 (In3Sn)", "r²SCAN": 2.56, "HSE06": 2.47, "DD-PBE0": 2.74, "HISS": 3.14, "HSE06, relaxed": 2.52}, {"member": "cell 4, site 73 (In4)", "r²SCAN": 2.0, "HSE06": 1.75, "DD-PBE0": 2.04, "HISS": 2.18, "HSE06, relaxed": 1.84}, {"member": "cell 5, site 128 (In2Sn)", "r²SCAN": 2.26, "HSE06": 2.23, "DD-PBE0": 2.51, "HISS": 2.86, "HSE06, relaxed": 2.26}, {"member": "cell 5, site 86 (In2Sn)", "r²SCAN": 2.67, "HSE06": 2.49, "DD-PBE0": 2.78, "HISS": 3.03, "HSE06, relaxed": 2.52}, {"member": "cell 6, site 109 (In3)", "r²SCAN": 2.83, "HSE06": 2.8, "DD-PBE0": 3.07, "HISS": 3.48, "HSE06, relaxed": 2.83}, {"member": "cell 6, site 113 (In4)", "r²SCAN": 2.83, "HSE06": 2.69, "DD-PBE0": 2.97, "HISS": 3.33, "HSE06, relaxed": 2.73}], "agreement": {"margin": 0.05, "all methods": {"on_each_member's_sign": {"agree": 12, "disagree": 0}, "on_each_pair's_order": {"agree": 56, "disagree": 3, "too_close_to_tell": 7}}, "HSE06 against r²SCAN": {"on_each_member's_sign": {"agree": 12, "disagree": 0}, "on_each_pair's_order": {"agree": 57, "disagree": 0, "too_close_to_tell": 9}, "mean_difference": -0.113, "mean_absolute_difference_as_percent_of_the_mean_size": 4.4, "mean_absolute_difference_in_changes_between_members_as_percent_of_their_mean_size": 16.1}, "DD-PBE0 against r²SCAN": {"on_each_member's_sign": {"agree": 12, "disagree": 0}, "on_each_pair's_order": {"agree": 57, "disagree": 0, "too_close_to_tell": 9}, "mean_difference": 0.166, "mean_absolute_difference_as_percent_of_the_mean_size": 6.5, "mean_absolute_difference_in_changes_between_members_as_percent_of_their_mean_size": 15.1}, "HISS against r²SCAN": {"on_each_member's_sign": {"agree": 12, "disagree": 0}, "on_each_pair's_order": {"agree": 56, "disagree": 3, "too_close_to_tell": 7}, "mean_difference": 0.505, "mean_absolute_difference_as_percent_of_the_mean_size": 19.8, "mean_absolute_difference_in_changes_between_members_as_percent_of_their_mean_size": 34.2}, "HSE06, relaxed against r²SCAN": {"on_each_member's_sign": {"agree": 12, "disagree": 0}, "on_each_pair's_order": {"agree": 57, "disagree": 0, "too_close_to_tell": 9}, "mean_difference": -0.0717, "mean_absolute_difference_as_percent_of_the_mean_size": 2.8, "mean_absolute_difference_in_changes_between_members_as_percent_of_their_mean_size": 13.5}}}, {"quantity": "the formation energy at charge −1, in eV", "methods_and_checks": ["Plane-wave PAW DFT, in periodic amorphous cells of 52 to 72 metal atoms that a learned potential quenched and r²SCAN relaxed. r²SCAN found the structures, and the hybrids are single points there. DD-PBE0 has 1/ε∞ of exact exchange, and HISS is a double range-separated hybrid. \"HSE06, relaxed\" is no single point, but has each structure converged again in HSE06. At each charge DFT relaxed starting structures about the site, and for a full shell that stayed there a learned potential proposed more. The lowest form at the site was taken, which needn't be the lowest in the cell. Where hops were searched, it then settled, step by step, into any lower minimum that it reaches with its electrons kept, either over less than 0.2 eV or, if that minimum is no hop away, by a way no higher than its lowest hop. Values are for the settled form unless they say otherwise. Only forms with the H on metal were searched, and a hydroxyl beside trapped electrons may lie lower, as one did by 1.1 eV in r²SCAN in a cell of amorphous SnO₂. Further electrons count as the defect's if a metal within 4.2 Å of the H has a good share of them, so their trap may be a new bond beside it. Some starts at −1 moved metals, an O or the H by 1 to 3 Å to make room for one, and how fast such a form arises is unknown. The learned potential followed up only the first round of those starts, and only where that gave a new or lower form. A formation energy has the Fermi level at the conduction edge, counts O from ½O₂ and H from ½H₂ at rest, and has Kumagai and Oba's correction for a charge's images. A level (q/q′) is the Fermi level at which those charges tie. Levels are counted from the same method's conduction edge in the perfect cell, with its atoms at rest, so a negative one is in the gap and a positive one in the band. A site that has no such form, as one that traps nothing, has no value. A random sample of defects was repeated, across some tens of amorphous oxides of In or Sn with various other cations. From each method's conduction edge, 136 levels lay on average 0.53 eV higher in r²SCAN than in the RPA with G₀W₀'s edge, and 0.38 higher in HSE06 (20 and 14% of G₀W₀'s gap). DD-PBE0's and HISS's differed from the RPA's by 2 and 4% of it (root mean squares), though their gaps are 19 and 23% wider. None of those was a one-electron level, or that of a hydroxyl's own search. Shallow forms may ionise in a larger cell. Nothing that this method gives for defects in this film has been checked against measurements. Against six measured amorphous oxides with Sn or Mg, HSE06's gaps were on average 31% too narrow, and HISS's and DD-PBE0's 12 and 15% off (root mean squares). What follows is of the same method in oxides of In, Ga and Zn alone. We found no measured thermodynamic level or formation energy of this defect in an amorphous film, so those and their trends with composition are unchecked. In crystalline ZnO, r²SCAN makes H on an O site a shallow donor, as is observed. Five of hydrogen's harmonic wavenumbers in crystalline ZnO and In₂O₃ were 5.3% from measured ones in r²SCAN (root mean square, with the stretches' anharmonicity taken out), which just misses our bar of 5%. This defect's two were 8% low and 5% high. HSE06's gap of amorphous InGaZnO₄ is 21% under measured ones, and DD-PBE0's and HISS's are 8 to 9% over."], "members": [{"member": "cell 1, site 142 (In4)", "note": "Its trapped form is shallow in r²SCAN.", "r²SCAN": 6.29, "HSE06": 5.7, "DD-PBE0": 5.44, "HISS": 5.55, "HSE06, relaxed": 5.64}, {"member": "cell 1, site 144 (In3Sn)", "note": "Its trapped form is shallow in r²SCAN.", "r²SCAN": 6.29, "HSE06": 5.81, "DD-PBE0": 5.54, "HISS": 5.8, "HSE06, relaxed": 5.74}, {"member": "cell 2, site 76 (In2Sn2)", "note": "Its trapped form is shallow in r²SCAN.", "r²SCAN": 5.56, "HSE06": 5.18, "DD-PBE0": 4.92, "HISS": 5.17, "HSE06, relaxed": 5.1}, {"member": "cell 3, site 115 (In4)", "note": "Its trapped form is shallow in r²SCAN.", "r²SCAN": 5.5, "HSE06": 5.25, "DD-PBE0": 4.97, "HISS": 5.45, "HSE06, relaxed": 5.19}, {"member": "cell 3, site 132 (In4)", "r²SCAN": 4.62, "HSE06": 4.35, "DD-PBE0": 4.06, "HISS": 4.4, "HSE06, relaxed": 4.27}, {"member": "cell 4, site 110 (In3Sn)", "note": "Its trapped form is shallow in r²SCAN.", "r²SCAN": 4.62, "HSE06": 3.96, "DD-PBE0": 3.7, "HISS": 3.59, "HSE06, relaxed": 3.91}, {"member": "cell 4, site 73 (In4)", "note": "Its trapped form is shallow in r²SCAN.", "r²SCAN": 5.92, "HSE06": 5.52, "DD-PBE0": 5.26, "HISS": 5.49, "HSE06, relaxed": 5.47}, {"member": "cell 5, site 128 (In2Sn)", "note": "Its trapped form is shallow in r²SCAN.", "r²SCAN": 5.05, "HSE06": 4.69, "DD-PBE0": 4.41, "HISS": 4.68, "HSE06, relaxed": 4.64}, {"member": "cell 5, site 86 (In2Sn)", "note": "Its trapped form is shallow in r²SCAN.", "r²SCAN": 5.02, "HSE06": 4.8, "DD-PBE0": 4.52, "HISS": 4.97, "HSE06, relaxed": 4.75}, {"member": "cell 6, site 109 (In3)", "note": "Its trapped form is shallow in r²SCAN.", "r²SCAN": 5.9, "HSE06": 5.75, "DD-PBE0": 5.47, "HISS": 6.06, "HSE06, relaxed": 5.68}, {"member": "cell 6, site 113 (In4)", "note": "Its trapped form is shallow in r²SCAN.", "r²SCAN": 5.3, "HSE06": 4.81, "DD-PBE0": 4.55, "HISS": 4.71, "HSE06, relaxed": 4.76}], "agreement": {"margin": 0.05, "all methods": {"on_each_member's_sign": {"agree": 11, "disagree": 0}, "on_each_pair's_order": {"agree": 45, "disagree": 4, "too_close_to_tell": 6}}, "HSE06 against r²SCAN": {"on_each_member's_sign": {"agree": 11, "disagree": 0}, "on_each_pair's_order": {"agree": 48, "disagree": 1, "too_close_to_tell": 6}, "mean_difference": -0.386, "mean_absolute_difference_as_percent_of_the_mean_size": 7.1, "mean_absolute_difference_in_changes_between_members_as_percent_of_their_mean_size": 26.5}, "DD-PBE0 against r²SCAN": {"on_each_member's_sign": {"agree": 11, "disagree": 0}, "on_each_pair's_order": {"agree": 48, "disagree": 0, "too_close_to_tell": 7}, "mean_difference": -0.657, "mean_absolute_difference_as_percent_of_the_mean_size": 12.0, "mean_absolute_difference_in_changes_between_members_as_percent_of_their_mean_size": 24.9}, "HISS against r²SCAN": {"on_each_member's_sign": {"agree": 11, "disagree": 0}, "on_each_pair's_order": {"agree": 45, "disagree": 4, "too_close_to_tell": 6}, "mean_difference": -0.382, "mean_absolute_difference_as_percent_of_the_mean_size": 7.5, "mean_absolute_difference_in_changes_between_members_as_percent_of_their_mean_size": 55.5}, "HSE06, relaxed against r²SCAN": {"on_each_member's_sign": {"agree": 11, "disagree": 0}, "on_each_pair's_order": {"agree": 48, "disagree": 1, "too_close_to_tell": 6}, "mean_difference": -0.447, "mean_absolute_difference_as_percent_of_the_mean_size": 8.2, "mean_absolute_difference_in_changes_between_members_as_percent_of_their_mean_size": 26.0}}}, {"quantity": "the energy of filling the same site's vacancy from H₂, from charge 0 to +1, for each H and with electrons at the conduction edge, in eV", "methods_and_checks": ["Plane-wave PAW DFT, in periodic amorphous cells of 52 to 72 metal atoms that a learned potential quenched and r²SCAN relaxed. r²SCAN found the structures, and the hybrids are single points there. DD-PBE0 has 1/ε∞ of exact exchange, and HISS is a double range-separated hybrid. \"HSE06, relaxed\" is no single point, but has each structure converged again in HSE06. At each charge DFT relaxed starting structures about the site, and for a full shell that stayed there a learned potential proposed more. The lowest form at the site was taken, which needn't be the lowest in the cell. Where hops were searched, it then settled, step by step, into any lower minimum that it reaches with its electrons kept, either over less than 0.2 eV or, if that minimum is no hop away, by a way no higher than its lowest hop. Values are for the settled form unless they say otherwise. Only forms with the H on metal were searched, and a hydroxyl beside trapped electrons may lie lower, as one did by 1.1 eV in r²SCAN in a cell of amorphous SnO₂. Further electrons count as the defect's if a metal within 4.2 Å of the H has a good share of them, so their trap may be a new bond beside it. Some starts at −1 moved metals, an O or the H by 1 to 3 Å to make room for one, and how fast such a form arises is unknown. The learned potential followed up only the first round of those starts, and only where that gave a new or lower form. A formation energy has the Fermi level at the conduction edge, counts O from ½O₂ and H from ½H₂ at rest, and has Kumagai and Oba's correction for a charge's images. A level (q/q′) is the Fermi level at which those charges tie. Levels are counted from the same method's conduction edge in the perfect cell, with its atoms at rest, so a negative one is in the gap and a positive one in the band. A site that has no such form, as one that traps nothing, has no value. A random sample of defects was repeated, across some tens of amorphous oxides of In or Sn with various other cations. From each method's conduction edge, 136 levels lay on average 0.53 eV higher in r²SCAN than in the RPA with G₀W₀'s edge, and 0.38 higher in HSE06 (20 and 14% of G₀W₀'s gap). DD-PBE0's and HISS's differed from the RPA's by 2 and 4% of it (root mean squares), though their gaps are 19 and 23% wider. None of those was a one-electron level, or that of a hydroxyl's own search. Shallow forms may ionise in a larger cell. Nothing that this method gives for defects in this film has been checked against measurements. Against six measured amorphous oxides with Sn or Mg, HSE06's gaps were on average 31% too narrow, and HISS's and DD-PBE0's 12 and 15% off (root mean squares). What follows is of the same method in oxides of In, Ga and Zn alone. We found no measured thermodynamic level or formation energy of this defect in an amorphous film, so those and their trends with composition are unchecked. In crystalline ZnO, r²SCAN makes H on an O site a shallow donor, as is observed. Five of hydrogen's harmonic wavenumbers in crystalline ZnO and In₂O₃ were 5.3% from measured ones in r²SCAN (root mean square, with the stretches' anharmonicity taken out), which just misses our bar of 5%. This defect's two were 8% low and 5% high. HSE06's gap of amorphous InGaZnO₄ is 21% under measured ones, and DD-PBE0's and HISS's are 8 to 9% over."], "members": [{"member": "cell 1, site 142 (In4)", "note": "The bare vacancy is shallow in r²SCAN.", "r²SCAN": -1.05, "HSE06": -0.92, "DD-PBE0": -0.65, "HISS": -0.8, "HSE06, relaxed": -0.85}, {"member": "cell 1, site 144 (In3Sn)", "note": "The bare vacancy is shallow in r²SCAN.", "r²SCAN": -1.39, "HSE06": -1.36, "DD-PBE0": -1.09, "HISS": -1.32, "HSE06, relaxed": -1.27}, {"member": "cell 2, site 76 (In2Sn2)", "note": "The bare vacancy is shallow in r²SCAN.", "r²SCAN": 0.38, "HSE06": 0.22, "DD-PBE0": 0.52, "HISS": 0.21, "HSE06, relaxed": 0.25}, {"member": "cell 3, site 132 (In4)", "note": "The bare vacancy is shallow in r²SCAN.", "r²SCAN": -0.96, "HSE06": -0.94, "DD-PBE0": -0.67, "HISS": -0.94, "HSE06, relaxed": -0.88}, {"member": "cell 4, site 110 (In3Sn)", "r²SCAN": -3.26, "HSE06": -2.97, "DD-PBE0": -2.71, "HISS": -2.78, "HSE06, relaxed": -2.92}, {"member": "cell 5, site 128 (In2Sn)", "r²SCAN": -0.68, "HSE06": -0.51, "DD-PBE0": -0.23, "HISS": -0.33, "HSE06, relaxed": -0.47}, {"member": "cell 5, site 86 (In2Sn)", "r²SCAN": -0.78, "HSE06": -0.83, "DD-PBE0": -0.54, "HISS": -0.85, "HSE06, relaxed": -0.8}, {"member": "cell 6, site 109 (In3)", "note": "The bare vacancy is shallow in r²SCAN.", "r²SCAN": -0.8, "HSE06": -0.61, "DD-PBE0": -0.35, "HISS": -0.44, "HSE06, relaxed": -0.57}, {"member": "cell 6, site 113 (In4)", "note": "The bare vacancy is shallow in r²SCAN.", "r²SCAN": -0.62, "HSE06": -0.5, "DD-PBE0": -0.24, "HISS": -0.37}]}, {"quantity": "the energy of filling the same site's vacancy from H₂, from charge +2 to +1, for each H and with electrons at the conduction edge, in eV", "methods_and_checks": ["Plane-wave PAW DFT, in periodic amorphous cells of 52 to 72 metal atoms that a learned potential quenched and r²SCAN relaxed. r²SCAN found the structures, and the hybrids are single points there. DD-PBE0 has 1/ε∞ of exact exchange, and HISS is a double range-separated hybrid. \"HSE06, relaxed\" is no single point, but has each structure converged again in HSE06. At each charge DFT relaxed starting structures about the site, and for a full shell that stayed there a learned potential proposed more. The lowest form at the site was taken, which needn't be the lowest in the cell. Where hops were searched, it then settled, step by step, into any lower minimum that it reaches with its electrons kept, either over less than 0.2 eV or, if that minimum is no hop away, by a way no higher than its lowest hop. Values are for the settled form unless they say otherwise. Only forms with the H on metal were searched, and a hydroxyl beside trapped electrons may lie lower, as one did by 1.1 eV in r²SCAN in a cell of amorphous SnO₂. Further electrons count as the defect's if a metal within 4.2 Å of the H has a good share of them, so their trap may be a new bond beside it. Some starts at −1 moved metals, an O or the H by 1 to 3 Å to make room for one, and how fast such a form arises is unknown. The learned potential followed up only the first round of those starts, and only where that gave a new or lower form. A formation energy has the Fermi level at the conduction edge, counts O from ½O₂ and H from ½H₂ at rest, and has Kumagai and Oba's correction for a charge's images. A level (q/q′) is the Fermi level at which those charges tie. Levels are counted from the same method's conduction edge in the perfect cell, with its atoms at rest, so a negative one is in the gap and a positive one in the band. A site that has no such form, as one that traps nothing, has no value. A random sample of defects was repeated, across some tens of amorphous oxides of In or Sn with various other cations. From each method's conduction edge, 136 levels lay on average 0.53 eV higher in r²SCAN than in the RPA with G₀W₀'s edge, and 0.38 higher in HSE06 (20 and 14% of G₀W₀'s gap). DD-PBE0's and HISS's differed from the RPA's by 2 and 4% of it (root mean squares), though their gaps are 19 and 23% wider. None of those was a one-electron level, or that of a hydroxyl's own search. Shallow forms may ionise in a larger cell. Nothing that this method gives for defects in this film has been checked against measurements. Against six measured amorphous oxides with Sn or Mg, HSE06's gaps were on average 31% too narrow, and HISS's and DD-PBE0's 12 and 15% off (root mean squares). What follows is of the same method in oxides of In, Ga and Zn alone. We found no measured thermodynamic level or formation energy of this defect in an amorphous film, so those and their trends with composition are unchecked. In crystalline ZnO, r²SCAN makes H on an O site a shallow donor, as is observed. Five of hydrogen's harmonic wavenumbers in crystalline ZnO and In₂O₃ were 5.3% from measured ones in r²SCAN (root mean square, with the stretches' anharmonicity taken out), which just misses our bar of 5%. This defect's two were 8% low and 5% high. HSE06's gap of amorphous InGaZnO₄ is 21% under measured ones, and DD-PBE0's and HISS's are 8 to 9% over."], "members": [{"member": "cell 1, site 142 (In4)", "r²SCAN": 0.33, "HSE06": 0.27, "DD-PBE0": -0.02, "HISS": -0.19, "HSE06, relaxed": 0.31}, {"member": "cell 1, site 144 (In3Sn)", "r²SCAN": 0.81, "HSE06": 0.65, "DD-PBE0": 0.37, "HISS": 0.06}, {"member": "cell 2, site 140 (In3)", "r²SCAN": 0.5, "HSE06": 0.38, "DD-PBE0": 0.1, "HISS": -0.12, "HSE06, relaxed": 0.34}, {"member": "cell 2, site 76 (In2Sn2)", "r²SCAN": -0.25, "HSE06": -0.3, "DD-PBE0": -0.58, "HISS": -0.73, "HSE06, relaxed": -0.31}, {"member": "cell 3, site 115 (In4)", "r²SCAN": 1.17, "HSE06": 1.04, "DD-PBE0": 0.76, "HISS": 0.59, "HSE06, relaxed": 1.02}, {"member": "cell 3, site 132 (In4)", "r²SCAN": 0.57, "HSE06": 0.28, "DD-PBE0": 0.02, "HISS": -0.37, "HSE06, relaxed": 0.31}, {"member": "cell 4, site 110 (In3Sn)", "r²SCAN": 0.76, "HSE06": 0.95, "DD-PBE0": 0.65, "HISS": 0.88}, {"member": "cell 4, site 73 (In4)", "r²SCAN": 0.83, "HSE06": 0.72, "DD-PBE0": 0.44, "HISS": 0.3}, {"member": "cell 5, site 128 (In2Sn)", "r²SCAN": 0.65, "HSE06": 0.6, "DD-PBE0": 0.32, "HSE06, relaxed": 0.57}, {"member": "cell 5, site 86 (In2Sn)", "r²SCAN": 0.47, "HSE06": 0.35, "DD-PBE0": 0.08, "HISS": -0.13, "HSE06, relaxed": 0.32}, {"member": "cell 6, site 109 (In3)", "r²SCAN": -0.2, "HSE06": -0.37, "DD-PBE0": -0.64, "HISS": -0.91, "HSE06, relaxed": -0.4}, {"member": "cell 6, site 113 (In4)", "r²SCAN": 0.3, "HSE06": 0.2, "DD-PBE0": -0.08, "HISS": -0.22, "HSE06, relaxed": 0.16}]}, {"quantity": "the barrier of the lowest hop found at charge +1 (H moves among the metals), in eV", "methods_and_checks": ["Plane-wave PAW DFT, in periodic amorphous cells of 52 to 72 metal atoms that a learned potential quenched and r²SCAN relaxed. r²SCAN found the structures, and the hybrids are single points there. DD-PBE0 has 1/ε∞ of exact exchange, and HISS is a double range-separated hybrid. \"HSE06, relaxed\" is no single point, but has each structure converged again in HSE06. At each charge DFT relaxed starting structures about the site, and for a full shell that stayed there a learned potential proposed more. The lowest form at the site was taken, which needn't be the lowest in the cell. Where hops were searched, it then settled, step by step, into any lower minimum that it reaches with its electrons kept, either over less than 0.2 eV or, if that minimum is no hop away, by a way no higher than its lowest hop. Values are for the settled form unless they say otherwise. Only forms with the H on metal were searched, and a hydroxyl beside trapped electrons may lie lower, as one did by 1.1 eV in r²SCAN in a cell of amorphous SnO₂. Further electrons count as the defect's if a metal within 4.2 Å of the H has a good share of them, so their trap may be a new bond beside it. Some starts at −1 moved metals, an O or the H by 1 to 3 Å to make room for one, and how fast such a form arises is unknown. The learned potential followed up only the first round of those starts, and only where that gave a new or lower form. A hop moves an O or H by over 1.5 Å to another site, or changes what an H is bonded to. It keeps any trapped electrons at every minimum and saddle on its way, and in r²SCAN has a barrier back of at least 0.15 eV. Its barrier is r²SCAN's highest saddle over the start, with no zero-point energy or correction for images. Where it has several, those within 0.1 eV of that one were tested too, and some lower ones, as where its prefactor is large. Its rate adds the waiting time over any of them that lengthens the wait by a quarter or more in some method. An untested one may still be the slowest. A rate is along that one way, and counts no time in any minimum but the start. A hop's end may fall further. A single hop may be undone, so these aren't the activation energies of diffusion. A hop is a site's lowest of its sort in r²SCAN, even where the defect would sooner ionise. A site has no value where none of that sort was converged, and may have none where its search suggests a lower one, so those that have one needn't be typical. Nor has it one in a method in which the hop is shallow, with a filled level at its start or a counted saddle over the conduction edge or within 0.3 eV of it. A random sample of defects was repeated, across some tens of amorphous oxides of In or Sn with various other cations. Against the RPA at the same structures, 227 barriers differed by 14% of their mean in r²SCAN, 8% in HSE06, 7% in DD-PBE0 and 18% in HISS (root mean squares). On average r²SCAN's were 7% lower, and HISS's 7% higher. The following tests are of the same methods in amorphous In–Ga–Zn oxides, and not in this film. Converged again in cells eight times as large, in r²SCAN at the lower cutoff, 61 barriers moved by 0.10 eV (root mean square; 12% of their mean), and most where the defect rearranges the film widely. Nine more had saddles whose filled level lay over r²SCAN's conduction edge or within 0.3 eV of it, and at least four of those ionised. Even with their electrons kept at the defect, the nine fell by 25% on average (17% in HSE06 at those structures), and two by over 75%. Nothing that this method gives for defects in this film has been checked against measurements. Against six measured amorphous oxides with Sn or Mg, HSE06's gaps were on average 31% too narrow, and HISS's and DD-PBE0's 12 and 15% off (root mean squares). What follows is of the same method in oxides of In, Ga and Zn alone. We found no measured barrier or rate that is known to be this defect's, so these values are unchecked. Models of films' anneals and transistors' drift that were built on like calculations have missed their tests against measurements."], "members": [{"member": "cell 1, site 142 (In4)", "note": "In r²SCAN it would probably ionise first.", "r²SCAN": 1.37, "HSE06": 1.28, "DD-PBE0": 1.29, "HISS": 1.25, "HSE06, relaxed": 1.26}, {"member": "cell 1, site 144 (In3Sn)", "note": "In r²SCAN it would probably ionise first.", "r²SCAN": 2.07, "HSE06": 1.85, "DD-PBE0": 1.87, "HISS": 1.66}, {"member": "cell 2, site 140 (In3)", "note": "In r²SCAN it would probably ionise first.", "r²SCAN": 1.44, "HSE06": 1.45, "DD-PBE0": 1.46, "HISS": 1.54, "HSE06, relaxed": 1.44}, {"member": "cell 3, site 132 (In4)", "note": "In r²SCAN it would probably ionise first.", "r²SCAN": 1.95, "HSE06": 1.93, "DD-PBE0": 1.93, "HISS": 1.95, "HSE06, relaxed": 1.88}, {"member": "cell 4, site 110 (In3Sn)", "r²SCAN": 0.66}, {"member": "cell 4, site 73 (In4)", "note": "In r²SCAN it would probably ionise first.", "r²SCAN": 1.83, "HSE06": 1.86, "DD-PBE0": 1.87, "HISS": 1.97, "HSE06, relaxed": 1.84}, {"member": "cell 5, site 86 (In2Sn)", "r²SCAN": 1.96, "HSE06": 1.98, "DD-PBE0": 1.98, "HISS": 2.14, "HSE06, relaxed": 1.96}, {"member": "cell 6, site 109 (In3)", "r²SCAN": 2.24, "HSE06": 2.19, "DD-PBE0": 2.19, "HISS": 2.24, "HSE06, relaxed": 2.18}]}, {"quantity": "the barrier of the lowest hop found at charge +1 (from H on metal to a hydroxyl), in eV", "methods_and_checks": ["Plane-wave PAW DFT, in periodic amorphous cells of 52 to 72 metal atoms that a learned potential quenched and r²SCAN relaxed. r²SCAN found the structures, and the hybrids are single points there. DD-PBE0 has 1/ε∞ of exact exchange, and HISS is a double range-separated hybrid. \"HSE06, relaxed\" is no single point, but has each structure converged again in HSE06. At each charge DFT relaxed starting structures about the site, and for a full shell that stayed there a learned potential proposed more. The lowest form at the site was taken, which needn't be the lowest in the cell. Where hops were searched, it then settled, step by step, into any lower minimum that it reaches with its electrons kept, either over less than 0.2 eV or, if that minimum is no hop away, by a way no higher than its lowest hop. Values are for the settled form unless they say otherwise. Only forms with the H on metal were searched, and a hydroxyl beside trapped electrons may lie lower, as one did by 1.1 eV in r²SCAN in a cell of amorphous SnO₂. Further electrons count as the defect's if a metal within 4.2 Å of the H has a good share of them, so their trap may be a new bond beside it. Some starts at −1 moved metals, an O or the H by 1 to 3 Å to make room for one, and how fast such a form arises is unknown. The learned potential followed up only the first round of those starts, and only where that gave a new or lower form. A hop moves an O or H by over 1.5 Å to another site, or changes what an H is bonded to. It keeps any trapped electrons at every minimum and saddle on its way, and in r²SCAN has a barrier back of at least 0.15 eV. Its barrier is r²SCAN's highest saddle over the start, with no zero-point energy or correction for images. Where it has several, those within 0.1 eV of that one were tested too, and some lower ones, as where its prefactor is large. Its rate adds the waiting time over any of them that lengthens the wait by a quarter or more in some method. An untested one may still be the slowest. A rate is along that one way, and counts no time in any minimum but the start. A hop's end may fall further. A single hop may be undone, so these aren't the activation energies of diffusion. A hop is a site's lowest of its sort in r²SCAN, even where the defect would sooner ionise. A site has no value where none of that sort was converged, and may have none where its search suggests a lower one, so those that have one needn't be typical. Nor has it one in a method in which the hop is shallow, with a filled level at its start or a counted saddle over the conduction edge or within 0.3 eV of it. A random sample of defects was repeated, across some tens of amorphous oxides of In or Sn with various other cations. Against the RPA at the same structures, 227 barriers differed by 14% of their mean in r²SCAN, 8% in HSE06, 7% in DD-PBE0 and 18% in HISS (root mean squares). On average r²SCAN's were 7% lower, and HISS's 7% higher. The following tests are of the same methods in amorphous In–Ga–Zn oxides, and not in this film. Converged again in cells eight times as large, in r²SCAN at the lower cutoff, 61 barriers moved by 0.10 eV (root mean square; 12% of their mean), and most where the defect rearranges the film widely. Nine more had saddles whose filled level lay over r²SCAN's conduction edge or within 0.3 eV of it, and at least four of those ionised. Even with their electrons kept at the defect, the nine fell by 25% on average (17% in HSE06 at those structures), and two by over 75%. Nothing that this method gives for defects in this film has been checked against measurements. Against six measured amorphous oxides with Sn or Mg, HSE06's gaps were on average 31% too narrow, and HISS's and DD-PBE0's 12 and 15% off (root mean squares). What follows is of the same method in oxides of In, Ga and Zn alone. We found no measured barrier or rate that is known to be this defect's, so these values are unchecked. Models of films' anneals and transistors' drift that were built on like calculations have missed their tests against measurements."], "members": [{"member": "cell 1, site 144 (In3Sn)", "note": "In r²SCAN it would probably ionise first.", "r²SCAN": 1.9, "HSE06": 2.1, "DD-PBE0": 2.1, "HISS": 2.6, "HSE06, relaxed": 2.05}, {"member": "cell 2, site 140 (In3)", "note": "In r²SCAN it would probably ionise first.", "r²SCAN": 1.21, "HSE06": 1.2, "DD-PBE0": 1.21, "HISS": 1.32, "HSE06, relaxed": 1.19}, {"member": "cell 2, site 76 (In2Sn2)", "r²SCAN": 0.99, "HSE06": 1.08, "DD-PBE0": 1.07, "HISS": 1.34, "HSE06, relaxed": 1.06}, {"member": "cell 3, site 132 (In4)", "note": "In r²SCAN it would probably ionise first.", "r²SCAN": 1.01, "HSE06": 0.99, "DD-PBE0": 0.99, "HISS": 1.04, "HSE06, relaxed": 0.97}, {"member": "cell 4, site 110 (In3Sn)", "r²SCAN": 1.62, "HSE06": 1.56, "DD-PBE0": 1.57, "HISS": 1.61, "HSE06, relaxed": 1.54}, {"member": "cell 5, site 128 (In2Sn)", "r²SCAN": 0.8, "HSE06": 0.84, "DD-PBE0": 0.84, "HISS": 1.07, "HSE06, relaxed": 0.85}, {"member": "cell 5, site 86 (In2Sn)", "r²SCAN": 0.9, "HSE06": 0.87, "DD-PBE0": 0.87, "HISS": 0.95, "HSE06, relaxed": 0.86}, {"member": "cell 6, site 109 (In3)", "r²SCAN": 1.16, "HSE06": 1.21, "DD-PBE0": 1.21, "HISS": 1.44, "HSE06, relaxed": 1.2}, {"member": "cell 6, site 113 (In4)", "r²SCAN": 0.78, "HSE06": 0.8, "DD-PBE0": 0.81, "HISS": 0.99, "HSE06, relaxed": 0.81}], "agreement": {"margin": 0.05, "all methods": {"on_each_member's_sign": {"agree": 9, "disagree": 0}, "on_each_pair's_order": {"agree": 28, "disagree": 1, "too_close_to_tell": 7}}, "HSE06 against r²SCAN": {"on_each_member's_sign": {"agree": 9, "disagree": 0}, "on_each_pair's_order": {"agree": 32, "disagree": 0, "too_close_to_tell": 4}, "mean_difference": 0.0311, "mean_absolute_difference_as_percent_of_the_mean_size": 5.0, "mean_absolute_difference_in_changes_between_members_as_percent_of_their_mean_size": 20.6}, "DD-PBE0 against r²SCAN": {"on_each_member's_sign": {"agree": 9, "disagree": 0}, "on_each_pair's_order": {"agree": 32, "disagree": 0, "too_close_to_tell": 4}, "mean_difference": 0.0333, "mean_absolute_difference_as_percent_of_the_mean_size": 4.8, "mean_absolute_difference_in_changes_between_members_as_percent_of_their_mean_size": 19.5}, "HISS against r²SCAN": {"on_each_member's_sign": {"agree": 9, "disagree": 0}, "on_each_pair's_order": {"agree": 28, "disagree": 1, "too_close_to_tell": 7}, "mean_difference": 0.221, "mean_absolute_difference_as_percent_of_the_mean_size": 19.4, "mean_absolute_difference_in_changes_between_members_as_percent_of_their_mean_size": 57.2}, "HSE06, relaxed against r²SCAN": {"on_each_member's_sign": {"agree": 9, "disagree": 0}, "on_each_pair's_order": {"agree": 31, "disagree": 0, "too_close_to_tell": 5}, "mean_difference": 0.0178, "mean_absolute_difference_as_percent_of_the_mean_size": 5.0, "mean_absolute_difference_in_changes_between_members_as_percent_of_their_mean_size": 19.3}}}]}